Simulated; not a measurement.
{"formula": "Zr2InSb3", "space_group": "P-4m2", "property": "orbital make-up of the electronic states", "method": {"name": "r²SCAN, with Löwdin's projections of the states", "program": "our DFT code", "known_error": "In our tests on 61 crystals, our DFT code and VASP agreed within 0.05 eV on a centre and 1 point on a share nine times in ten, but another choice of orbitals often changes a share by 10 to 60% of itself, and typically moves a centre by 0.1 eV, or by 0.3 for an early metal's d and 0.7 for a metal's p."}, "notes": ["Our DFT code projects the states on free atoms' orbitals, made orthogonal by Löwdin's method, and our own script averages over energy, so counts and shares are approximate.", "A shell's centre is the mean energy of the middle 80% of its filled states, over all its element's atoms, and its marks are the means around their 10% and 90% points. Its count includes its share of the bonds, so a formally empty shell has one too.", "Energies are from the Fermi level, and states are counted down to −17 eV. A shell may have gaps between its marks, so its centre is a mean and needn't be a level. Weight in a distant band can pull a mark far out, and the centre too.", "Densities of states are of both spins, and are converged to about 5%, except beside narrow peaks and in dips. Those at the Fermi level are averaged over about 0.1 eV, so beside a steep edge they take in its tail.", "The rest of the states lies in shells that aren't named, such as most elements' outer s, or in no orbital, as between the atoms. Most metals' empty p shells aren't projected on, so their neighbours' counts and shares take in part of that weight.", "These states are calculated without spin–orbit coupling, which would split In 5p and Sb 5p."], "structure": {"cell": {"a": 4.042, "c": 8.817}, "sites": [["Zr", "2g", 0, 0.5, 0.2691], ["In", "1a", 0, 0, 0], ["Sb", "1b", 0.5, 0.5, 0], ["Sb", "2g", 0, 0.5, 0.6188]], "relaxed_in": "r²SCAN", "starting_structure": "a calculated one from the Alexandria database"}, "values": {"filled_shells": {"Zr 4d": {"electrons_per_atom": 3.2, "centre_eV": -1.95, "lower_mark_eV": -6.3, "upper_mark_eV": -0.5}, "In 5s": {"electrons_per_atom": 1.2, "centre_eV": -5.94, "lower_mark_eV": -10.5, "upper_mark_eV": -1.9}, "In 5p": {"electrons_per_atom": 2.1, "centre_eV": null, "lower_mark_eV": null, "upper_mark_eV": -0.6}, "Sb 5s": {"electrons_per_atom": 1.6, "centre_eV": -9.37, "lower_mark_eV": -11.0, "upper_mark_eV": -5.9}, "Sb 5p": {"electrons_per_atom": 3.5, "centre_eV": -2.77, "lower_mark_eV": -5.7, "upper_mark_eV": -1.0}}, "states_at_the_fermi_level_per_eV_per_atom": 0.35, "mean_states_per_eV_per_atom_in_ranges_from_the_fermi_level": {"−1.5 to 0 eV": 0.64, "−0.3 to 0 eV": 0.4, "0 to 0.3 eV": 0.39, "0 to 1.5 eV": 0.32}, "shares_at_the_fermi_level_percent": {"Zr 4d": 51, "Sb 5p": 28, "In 5p": 12, "In 5s": 2, "Sb 5s": 2, "the rest": 4}, "states_at_the_fermi_level_per_eV_per_atom_of_its_element": {"Zr 4d": 0.54, "In 5s": 0.044, "In 5p": 0.26, "Sb 5s": 0.013, "Sb 5p": 0.2}}, "ground_state": {"method": "r²SCAN", "program": "our DFT code", "energy_above_hull_meV_per_atom": 43, "magnetic_order": "none"}, "notes_on_the_results": {"notes": ["Part of In 5p lies far down, among the s bands, which pull its lower mark down to −10.5 eV, and can pull its centre too, which comes out at −3.86 eV, so neither is given as a value.", "Within 1.5 eV of the Fermi level the density of states, per eV and atom and averaged over about 0.1 eV, is highest (1.06) at the lower end of that range. Within 1.5 eV of the Fermi level it is lowest (0.22) at +0.95 eV."]}, "run_times": {"this_property": ["Our DFT code, r²SCAN single point with density of states (6 atoms, 324 k-points, 2,048-point k-mesh for the density of states): 47 s on 4 vCPUs (AMD EPYC)."]}}